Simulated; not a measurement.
{"formula": "Sr2P2S6", "space_group": "P2_1/c", "property": "effective masses", "method": {"name": "r²SCAN without spin–orbit coupling or phonons, as the bare bands' conductivity masses, averaged over each edge's carriers at 300 K", "program": "The DFT code and BoltzTraP2 26.3.1", "known_error": "In our tests against HSE06 with spin–orbit coupling, r²SCAN's mean masses were 8% off for the electrons of 12 semiconductors and 13% off for the holes of nine, which were mostly too light."}, "notes": ["A carrier's mass is the harmonic mean over directions.", "The distance to the next band is the least at one k-point, among the states within 0.1 eV of the edge.", "Coordinates of k are in the reciprocal axes of the conventional cell.", "The remaining notes are on the crystal's structure and ground state.", "The gap in r²SCAN is typically 20 to 30% too narrow, by our tests."], "values": {"electron_mass_mₑ": 1.4, "electron_masses_by_direction_mₑ": {"at 16° from the normal to the bc plane": 0.66, "at 16° from c": 2.6, "along b": 4.2}, "electron_density_of_states_mass_mₑ": 2.5, "effective_density_of_conduction_states_at_300_K_per_cm3": 9.7e+19, "conduction_bottom_at": "zone-boundary point k = (0.5, 0, 0)", "distance_to_the_next_conduction_band_eV": 0.05, "hole_mass_mₑ": 2.3, "hole_masses_by_direction_mₑ": {"at 8° from a": 1.4, "at 8° from the normal to the ab plane": 3.0, "along b": 4.0}, "hole_density_of_states_mass_mₑ": 3.6, "effective_density_of_valence_states_at_300_K_per_cm3": 1.7e+20, "valence_top_at": "zone-boundary point k = (0.5, 0, 0)", "distance_to_the_next_valence_band_eV": 0.0}, "structure": {"cell": {"a": 6.718, "b": 7.63, "c": 11.441, "beta": 124.26}, "sites": [["Sr", "4e", 0.2092, 0.1133, 0.2493], ["P", "4e", 0.1285, 0.6071, 0.0655], ["S", "4e", 0.0894, 0.2024, 0.9415], ["S", "4e", 0.2794, 0.688, 0.9633], ["S", "4e", 0.3602, 0.5037, 0.2588]], "relaxed_in": "r²SCAN", "starting_structure": "a calculated one from the Materials Project"}, "ground_state": {"method": "r²SCAN", "program": "dft", "energy_above_hull_meV_per_atom": 0, "magnetic_order": "none"}, "run_times": {"this_property": ["r²SCAN single point with band energies, 6 runs (20 atoms, 24 k-points): from 8 s (bands at 39 k-points) to 68 s (bands at 320 k-points) on 16 vCPUs (AMD EPYC), summing to 4.2 min.", "r²SCAN single point with band energies (20 atoms, 24 k-points, bands at 1 k-point): 7 s on 4 vCPUs (AMD EPYC).", "BoltzTraP2, band interpolation and Boltzmann transport (20 atoms, 10 bands, 631 irreducible k-points): 12 s on 4 vCPUs (AMD EPYC).", "Together these used 68 vCPU-minutes."]}}